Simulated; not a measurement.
{"formula": "Ag2MgGeS4", "space_group": "I-4", "property": "Seebeck coefficient against doping and temperature", "of": {"carriers": "holes"}, "method": {"name": "Boltzmann equation at a constant relaxation time, on r²SCAN's bands with spin–orbit coupling", "program": "The DFT code and BoltzTraP2 26.3.1"}, "notes": ["BoltzTraP2 interpolated the bands from 226 k-points that symmetry leaves distinct, and misses further points near the edges by about 1 meV.", "Each mass is that of one parabolic band with as many holes and the same conductivity or Seebeck coefficient.", "The values without an axis are for grains of all orientations side by side.", "While one sign of carrier conducts, the coefficient depends on how the relaxation time changes with energy, and not on its length. The second set of values has scattering in proportion to the density of states, which in doped crystals missed measurements by more, nearly always falling short, and sometimes had the wrong sign.", "Doping only moves the Fermi level in the static crystal's bands, which is crude at 10²¹ per cm³. Phonon drag and polarons are left out, and whether the crystal can be so doped or so heated isn't calculated.", "The remaining notes are on the crystal's structure and ground state.", "r²SCAN puts Cu's and Ag's filled d levels too high, so such a compound's gap is typically 0.6 to 1.1 eV too narrow, and can close."], "caution": "Some of these results are doubtful; see the notes after them.", "structure": {"cell": {"a": 5.754, "c": 10.812}, "sites": [["Ag", "2a", 0, 0, 0], ["Ag", "2c", 0, 0.5, 0.25], ["Mg", "2b", 0, 0, 0.5], ["Ge", "2d", 0, 0.5, 0.75], ["S", "8g", 0.217, 0.2689, 0.6314]], "relaxed_in": "r²SCAN", "starting_structure": "a calculated one, made by putting other elements into a structure from the Materials Project or the Crystallography Open Database and relaxing it with the learned potential PET-OMat"}, "values": {"net_doping_per_cm3": [1e+18, 1e+19, 1e+20, 1e+21], "seebeck_coefficient_microvolt_per_K": {"300 K": [726, 528, 334, 152], "600 K": [792, 593, 395, 197], "900 K": [820, 621, 423, 224]}, "seebeck_coefficient_with_scattering_by_density_of_states_microvolt_per_K": {"300 K": [605, 408, 224, 109], "600 K": [749, 551, 356, 179], "900 K": [788, 607, 410, 219]}, "seebeck_coefficient_by_axis_microvolt_per_K": {"a": {"300 K": [741, 543, 346, 158], "600 K": [796, 598, 400, 200], "900 K": [822, 624, 425, 226]}, "c": {"300 K": [693, 495, 303, 134], "600 K": [778, 579, 382, 188], "900 K": [811, 613, 415, 217]}}, "conductivity_over_relaxation_time_1e18_per_ohm_m_s": {"300 K": [0.014, 0.14, 1.3, 12], "600 K": [0.01, 0.1, 1.0, 9.5], "900 K": [0.0085, 0.085, 0.84, 8.0]}, "conductivity_over_relaxation_time_by_axis_1e18_per_ohm_m_s": {"a": {"300 K": [0.014, 0.14, 1.4, 13], "600 K": [0.012, 0.12, 1.1, 11], "900 K": [0.0097, 0.097, 0.96, 9.2]}, "c": {"300 K": [0.012, 0.12, 1.2, 9.0], "600 K": [0.0078, 0.077, 0.76, 6.8], "900 K": [0.0061, 0.061, 0.6, 5.6]}}, "fermi_level_below_the_valence_band_top_eV": {"300 K": [-0.14, -0.08, -0.02, 0.05], "600 K": [-0.36, -0.24, -0.12, 0.01], "900 K": [-0.59, -0.41, -0.23, -0.04]}, "conductivity_mass_in_electron_masses": {"300 K": [2.1, 2.1, 2.1, 2.4], "600 K": [2.7, 2.7, 2.8, 3.0], "900 K": [3.3, 3.3, 3.3, 3.5]}, "seebeck_mass_in_electron_masses": {"300 K": [6.1, 6.1, 6.2, 6.2], "600 K": [5.0, 5.0, 5.0, 4.7], "900 K": [4.2, 4.2, 4.1, 3.9]}, "highest_power_factor_over_relaxation_time_1e10_W_per_m_K2_s": {"300 K": 28, "600 K": 37, "900 K": 40}, "doping_at_that_power_factor_per_cm3": {"300 K": 8e+20, "600 K": 1e+21, "900 K": 1e+21}, "seebeck_coefficient_at_that_power_factor_microvolt_per_K": {"300 K": 170, "600 K": 197, "900 K": 224}, "gap_of_these_bands_eV": 1.72}, "ground_state": {"method": "r²SCAN", "program": "dft", "energy_above_hull_meV_per_atom": 3, "magnetic_order": "none"}, "notes_on_the_results": {"notes": ["The bands have a gap of 1.72 eV, against a gap of 1.74 eV without spin–orbit coupling.", "Within 0.3 eV of their top, the valence bands have maxima at Γ (one valley), at a point near k = (0.54, 0.04, 0) (4 valleys, with one spin, 0.02 eV lower), at a point near k = (0.54, 0.04, 0) (4 valleys, with one spin, 0.05 eV lower), at the zone-boundary point k = (0.5, 0.5, 0.5) (2 valleys, with one spin, 0.20 eV lower) and further off at other points. Here k is in the reciprocal axes of the conventional cell. Valleys with a barrier of under 15 meV between them count as one. Where the coupling parts the spins, a valley that is named for a point may lie beside it.", "At 900 K and light doping, the undoped crystal's own electrons and holes shrink the second set's values, which then hang on the gap.", "The highest power factor is sought among the dopings of 10¹⁷ to 10²¹ per cm³ that give the coefficient the carriers' own sign, and leave the Fermi level within 0.5 eV of the gap. At 600 and 900 K it is still rising at one of those limits."], "on_the_method": {"known_error": "In our only tests with gaps over 1 eV in r²SCAN, on three oxides and TiCoSb, whose gaps reach 2.2 eV, it fell short of all 14 measured coefficients, typically by a third."}}, "run_times": {"this_property": ["r²SCAN+SOC single point with band energies, 3 runs (8 atoms, 4×4×4 k-mesh): from 15 s (bands at 39 k-points) to 32 s (bands at 169 k-points) on 16 vCPUs (AMD EPYC), summing to 64 s.", "BoltzTraP2, band interpolation and Boltzmann transport (8 atoms, 14 bands, 226 irreducible k-points): 6 s on 4 vCPUs (AMD EPYC).", "BoltzTraP2, band interpolation and search for valleys (8 atoms, 14 bands, 226 irreducible k-points): 3 s on 4 vCPUs (AMD EPYC).", "Together these used 18 vCPU-minutes."]}}